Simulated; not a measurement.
{"formula": "CaIn2SnO6", "space_group": "R3", "property": "lattice thermal conductivity", "of": {"temperature_K": 600}, "method": {"name": "the phonons' Boltzmann equation with three-phonon, four-phonon and isotope scattering, and wave-like tunnelling between branches, on forces from r²SCAN", "program": "The DFT code, phono3py 4.13 and FourPhonon 1.3, with our own scripts for the force constants", "known_error": "In our test of r²SCAN near 300 K on 44 crystals that are bonded in three dimensions, it lay typically 13% above single crystals' measured values and 50% above polycrystals', and one in ten was off by a factor of 2."}, "notes": ["The crystal is taken as perfectly ordered, and any mixing of its elements on one kind of site, as in a solid solution, would usually lower the conductivity, and greatly if their masses differ widely.", "The conductivity is a mean over directions, for the perfect lattice as it is at 0 K, whether or not that survives to this temperature.", "The force constants were fitted to the forces in 142 randomly displaced supercells, with Born charges found by perturbation theory with r²SCAN.", "The strongest bonds set the cubic forces' share, which says little of a loosely held atom.", "The carriers' medians are weighted by the heat that each mode carries, and that of the free path needn't be the product of the other two. These medians follow whichever modes still carry the heat, so more scattering can raise them.", "Branches are counted from the lowest at each wavevector.", "The phonons' mesh has 1,089 wavevectors, and a listed mode's share of the heat is that of all its equivalent wavevectors together. The modes nearest Γ also stand for the longer waves that the mesh misses, so their shares, and those of the lowest frequencies, depend on the mesh.", "Tunnelling between branches is in the conductivity, and is left out of the shares of the heat and of the medians.", "An element's sites are numbered in the order in which the structure lists them.", "Wavevectors q are in the reciprocal axes of the conventional cell.", "The values leave out spin–orbit coupling.", "The remaining notes are on the crystal's structure and ground state.", "The gap of an oxide of Zn, Cd, In or tetravalent Sn in r²SCAN is often half the real one."], "values": {"conductivity_W_per_m_K": 4.8, "conductivity_by_axis_W_per_m_K": {"a": 5.0, "b": 5.0, "c": 4.6}, "isotopically_pure_conductivity_W_per_m_K": 4.9, "conductivity_in_100_nm_grains_W_per_m_K": 3.3, "conductivity_by_axis_within_one_100_nm_grain_W_per_m_K": {"a": 3.4, "b": 3.4, "c": 3.1}, "frequency_below_which_heat_is_carried_in_100_nm_grains_cm-1": {"50%": 76, "90%": 184}, "percent_of_heat_by_the_lowest_three_branches_in_100_nm_grains": 79, "lattice_thermal_diffusivity_mm2_per_s": 1.6, "isochoric_heat_capacity_MJ_per_m3_K": 2.98, "heat_carriers": {"median_free_path_nm": 39, "median_speed_km_per_s": 3.1, "median_lifetime_ps": 9.9, "percent_of_heat_capacity_that_carries_half_the_heat": 0.5}, "frequency_below_which_heat_is_carried_cm-1": {"50%": 60, "90%": 147}, "percent_of_heat_by_frequency_cm-1": {"0 to 20": 3, "20 to 40": 19, "40 to 60": 26, "60 to 80": 19, "80 to 100": 14, "100 to 120": 5, "120 to 140": 3, "140 to 160": 2, "160 to 180": 2, "180 to 200": 3, "over 200": 5}, "percent_of_heat_by_branch": {"1": 23, "2": 34, "3": 30, "4": 1, "5": 2, "6": 2, "7 to 30": 9}, "modes_that_carry_the_most_heat": [{"branch": 3, "at": "q = (1/11, 0, 0)", "equivalent_wavevectors": 6, "frequency_cm-1": 42, "speed_km_per_s": 6.5, "lifetime_ps": 30, "percent_of_heat": 8.1}, {"branch": 2, "at": "q = (1/11, 0, 0)", "equivalent_wavevectors": 6, "frequency_cm-1": 22, "speed_km_per_s": 3.5, "lifetime_ps": 52, "percent_of_heat": 4.0}, {"branch": 2, "at": "q = (1/11, 0, 1/3)", "equivalent_wavevectors": 6, "frequency_cm-1": 32, "speed_km_per_s": 3.2, "lifetime_ps": 55, "percent_of_heat": 3.8}, {"branch": 3, "at": "q = (0, 0, 1/3)", "equivalent_wavevectors": 2, "frequency_cm-1": 44, "speed_km_per_s": 5.6, "lifetime_ps": 36, "percent_of_heat": 3.4}, {"branch": 1, "at": "q = (1/11, 0, 0)", "equivalent_wavevectors": 6, "frequency_cm-1": 20, "speed_km_per_s": 3.1, "lifetime_ps": 51, "percent_of_heat": 3.1}, {"branch": 3, "at": "q = (1/11, 0, 1/3)", "equivalent_wavevectors": 6, "frequency_cm-1": 60, "speed_km_per_s": 5.9, "lifetime_ps": 12, "percent_of_heat": 2.8}, {"branch": 1, "at": "q = (0, 1/11, 1/3)", "equivalent_wavevectors": 6, "frequency_cm-1": 31, "speed_km_per_s": 3.2, "lifetime_ps": 40, "percent_of_heat": 2.6}, {"branch": 2, "at": "q = (0, 1/11, 1/3)", "equivalent_wavevectors": 6, "frequency_cm-1": 34, "speed_km_per_s": 3.4, "lifetime_ps": 31, "percent_of_heat": 2.3}], "heat_capacity_weighted_anharmonic_linewidth_percent_of_frequency": 3.9, "cubic_forces_at_classical_thermal_displacements_percent_of_harmonic": 22, "four_phonon_percent_of_heat_carrying_phonons_scattering": 7, "tunnelling_percent_of_conductivity": 10}, "structure": {"cell": {"a": 5.53, "c": 14.744}, "sites": [["Ca", "3a", 0, 0, 0], ["In", "3a", 0, 0, 0.2156], ["In", "3a", 0, 0, 0.7206], ["Sn", "3a", 0, 0, 0.5128], ["O", "9b", 0.0118, 0.3579, 0.7827], ["O", "9b", 0.0635, 0.6897, 0.2755]], "relaxed_in": "r²SCAN", "starting_structure": "a calculated one from the Alexandria database"}, "ground_state": {"method": "r²SCAN", "program": "dft", "energy_above_hull_meV_per_atom": 35, "magnetic_order": "none"}, "notes_on_the_results": {"notes": ["The conductivity would be 7% higher without four-phonon scattering, and unchanged in the relaxation-time approximation.", "Our own correction for the longest sound waves, which phono3py's mesh samples poorly, gives 13% of the conductivity.", "The grains' walls are taken to scatter every phonon. The conductivity in grains includes 0.46 W/(m K) of tunnelling, which was calculated again with the walls' scattering added to the modes' widths. The values by axis within one grain include tunnelling.", "Tunnelling isn't calculated again for the mean values without four-phonon scattering and with one isotope of each element, but is held at 0.46 W/(m K).", "By the fitted force constants, the lowest optical mode at Γ is 136 cm⁻¹, moving the atoms mostly along c, with 67% of its kinetic energy on In (55% on In1 and 12% on In2) and 23% on Sn; and the lowest mode of the waves that double the cell, at q = (1/2, 0, 1/2), is 85 cm⁻¹, with 47% of its kinetic energy on In (26% on In2 and 20% on In1), 27% on Sn and 20% on O (14% on O2). A mode can be low because its atoms are heavy, so these shares needn't show which atom is held most loosely.", "A separate calculation of its harmonic spectrum, by frozen waves, found no imaginary mode at its own wavevectors."]}, "run_times": {"this_property": ["Drawing of randomly displaced supercells: 2 s on 4 vCPUs (AMD EPYC).", "r²SCAN single point, 116 runs: from 8 s (30 atoms, 12 k-points) to 28 s (40 atoms, 12 k-points) on 4 vCPUs (AMD EPYC), summing to 32 min.", "r²SCAN single point, 30 runs (50 atoms): from 6 s to 10 s (both of those: 9 k-points) on 16 vCPUs (AMD EPYC), summing to 4.0 min.", "r²SCAN DFPT permittivity and Born charges with their ground state (10 atoms, 5×5×5 k-mesh, further k-points of its own for the field's response): 21 s on 16 vCPUs (AMD EPYC).", "phono3py and FourPhonon, phonon Boltzmann transport with three-phonon scattering and randomly sampled four-phonon processes, after a fit of force constants to given forces (10 atoms, 1,089 three-phonon q-points): 4.4 min on 16 vCPUs (AMD EPYC).", "Together these used 4.5 vCPU-hours."]}}